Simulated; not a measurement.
{"material": "β-In₀.₂₅Ga₁.₇₅O₃/β-Ga₂O₃ on β-In₀.₂₅Ga₁.₇₅O₃(010)", "family": "junctions of β-Ga₂O₃'s alloys", "design": {"substrate": "beta-In0.25Ga1.75O3", "face": "010", "first": "beta-In0.25Ga1.75O3", "second": "beta-Ga2O3"}, "junction": "β-In₀.₂₅Ga₁.₇₅O₃/β-Ga₂O₃ on β-In₀.₂₅Ga₁.₇₅O₃(010)", "structure": "β-gallia", "substrate": "β-In₀.₂₅Ga₁.₇₅O₃", "face": "(010)", "method": {"program": "dft", "version": "0.2.0 for most permittivities and relaxations of superlattices", "settings": "PAW at 520 eV. Each layer is relaxed in r²SCAN as a strained bulk crystal. Its band edges are those of a dielectric-dependent hybrid, which is PBE0 with its share of exact exchange set once to the inverse of the layer's electronic permittivity in r²SCAN. r²SCAN adds the shifts from a finer k-mesh and from spin–orbit coupling. The potentials at the atoms of an r²SCAN superlattice line up the two layers, whose middles are held while the interfaces relax, and the barriers are the mean of its two interfaces'."}, "check_against_measurements": {"summary": "The barrier for electrons was compared with 10 measured junctions of β-(Al,Ga)₂O₃ on β-Ga₂O₃ (Bhuiyan et al., 2020, 2021 and 2023; Wakabayashi et al., 2018), each a valence offset from photoemission plus measured gaps, with up to 52% Al, which was rounded to eighths. Its mean error was 0.07 eV in a value and 0.12 eV in a change between two junctions, but nine of the ten come from one laboratory and are uncertain by 0.15 to 0.2 eV, and four are on (100), which isn't offered here since its calculated value depends by up to 0.2 eV on where the alloy's cell is cut. The barrier for holes, on which the type of alignment rests, failed its check, and the face's effect, alloys with In or more Al, other substrates and the gaps are unchecked.", "properties": {"barrier for electrons": {"bar": "met", "least_change_taken_as_resolved": "0.2 eV"}}, "failed": {"barrier for holes": "an error in a change of 0.133 eV, against a bar of 0.06 and 0.125 for predicting no change"}}, "warnings": "An alloy is one small ordered cell, the interfaces are undoped, and the atoms don't vibrate. Whether a layer could be grown, or would relax its strain, separate or take another structure, is untested.", "definitions": "The barrier for electrons is the second layer's conduction edge less the first's, and that for holes is the first's valence edge less the second's. Of the four methods, the last is the result, and the only one that the check against measurements speaks of. The substrate only sets the lattice in the plane. Strain is positive under tension, against a lattice that in an alloy is interpolated linearly between calculated ones.", "barriers_from_the_first_layer_into_the_second_eV": {"r²SCAN": {"electrons": 0.164, "holes": -0.08}, "HSE06": {"electrons": 0.175, "holes": -0.078}, "dielectric-dependent hybrid": {"electrons": 0.18, "holes": -0.071}, "that hybrid with spin–orbit coupling": {"electrons": 0.18, "holes": -0.071}}, "calculated_alignment": "between straddling and staggered, as one barrier is under 0.1 eV", "layers": [{"material": "β-In₀.₂₅Ga₁.₇₅O₃", "is_an_ordered_model_of_an_alloy": true, "strains_along_the_cell_vectors_in_the_plane_percent": [0.0, 0.0], "principal_strains_in_the_plane_percent": [0.0, 0.0], "strain_along_the_growth_percent": 0.03, "mean_bonds_A": {"In–O": 2.141, "Ga–O": 2.011, "Ga–O in tetrahedra": 1.848}, "electronic_permittivity_r2scan": 3.82, "share_of_exact_exchange": 0.262, "orbitals_of_the_edges_r2scan": {"valence": {"O 2p": 0.984, "Ga 3d": 0.011}, "conduction": {"O 2s": 0.308, "O 2p": 0.015, "In 5s": 0.106, "Ga 4s": 0.559, "Ga 4p": 0.011}}, "gap_eV": {"r²SCAN": 2.782, "HSE06": 3.912, "dielectric-dependent hybrid": 4.746, "that hybrid with spin–orbit coupling": 4.747}, "structure_before_relaxing_A": {"symbols": ["O", "O", "O", "O", "O", "O", "O", "O", "O", "O", "O", "O", "In", "Ga", "Ga", "Ga", "Ga", "Ga", "Ga", "Ga"], "cell": [[5.861, 0.0, 0.0], [-2.865968, 12.101253, 0.0], [0.0, 0.0, 3.086]], "positions": [[0.171825, 1.996707, 0.0], [2.803931, 2.093517, 0.0], [0.084757, 6.002222, 0.0], [2.910275, 6.099032, 0.0], [0.191102, 10.007736, 0.0], [2.823207, 10.104546, 0.0], [4.343259, 0.048405, 1.543], [1.624086, 3.95711, 1.543], [4.256191, 4.05392, 1.543], [-1.261159, 8.047333, 1.543], [1.370947, 8.144143, 1.543], [-1.348227, 12.052848, 1.543], [3.046217, 4.114426, 0.0], [-0.051185, 7.986827, 0.0], [1.381799, 1.9362, 1.543], [1.613233, 10.165053, 1.543], [4.401558, 1.089113, 0.0], [-1.406526, 11.01214, 0.0], [0.026458, 4.961514, 1.543], [2.968574, 7.139739, 1.543]]}, "structure_after_relaxing_A": {"symbols": ["O", "O", "O", "O", "O", "O", "O", "O", "O", "O", "O", "O", "In", "Ga", "Ga", "Ga", "Ga", "Ga", "Ga", "Ga"], "cell": [[5.861, 0.0, 0.0], [-2.865968, 12.101253, 0.0], [0.0, 0.0, 3.086981]], "positions": [[0.136097, 1.854593, 0.0], [2.745886, 1.959608, 0.0], [0.1395, 6.067991, 0.0], [2.956919, 6.281229, 0.0], [0.186594, 10.015025, 0.0], [2.810455, 10.108569, 0.0], [4.326819, 0.004316, 1.54349], [1.513977, 3.885846, 1.54349], [4.414574, 4.054143, 1.54349], [-1.205242, 8.082825, 1.54349], [1.381438, 8.207431, 1.54349], [-1.386282, 11.984936, 1.54349], [3.024133, 4.14363, 0.0], [-0.011925, 8.022356, 0.0], [1.319384, 1.822645, 1.54349], [1.597009, 10.188692, 1.54349], [4.357974, 1.011979, 0.0], [-1.42324, 10.978329, 0.0], [0.061855, 5.051211, 1.54349], [3.004398, 7.287177, 1.54349]]}}, {"material": "β-Ga₂O₃", "is_an_ordered_model_of_an_alloy": false, "strains_along_the_cell_vectors_in_the_plane_percent": [0.9, 1.49], "principal_strains_in_the_plane_percent": [0.76, 1.83], "strain_along_the_growth_percent": -0.78, "mean_bonds_A": {"Ga–O": 2.008, "Ga–O in tetrahedra": 1.852}, "electronic_permittivity_r2scan": 3.8, "share_of_exact_exchange": 0.263, "orbitals_of_the_edges_r2scan": {"valence": {"O 2p": 0.986, "Ga 4p": 0.006, "Ga 3d": 0.007}, "conduction": {"O 2s": 0.313, "O 2p": 0.008, "Ga 4s": 0.662, "Ga 4p": 0.017}}, "gap_eV": {"r²SCAN": 2.866, "HSE06": 4.009, "dielectric-dependent hybrid": 4.856, "that hybrid with spin–orbit coupling": 4.856}, "structure_before_relaxing_A": {"symbols": ["O", "O", "O", "O", "O", "O", "O", "O", "O", "O", "O", "O", "Ga", "Ga", "Ga", "Ga", "Ga", "Ga", "Ga", "Ga"], "cell": [[5.861, 0.0, 0.0], [-2.865968, 12.101253, 0.0], [0.0, 0.0, 3.015658]], "positions": [[0.171825, 1.996707, 0.0], [2.803931, 2.093517, 0.0], [0.084757, 6.002222, 0.0], [2.910275, 6.099032, 0.0], [0.191102, 10.007736, 0.0], [2.823207, 10.104546, 0.0], [4.343259, 0.048405, 1.507829], [1.624086, 3.95711, 1.507829], [4.256191, 4.05392, 1.507829], [-1.261159, 8.047333, 1.507829], [1.370947, 8.144143, 1.507829], [-1.348227, 12.052848, 1.507829], [3.046217, 4.114426, 0.0], [-0.051185, 7.986827, 0.0], [1.381799, 1.9362, 1.507829], [1.613233, 10.165053, 1.507829], [4.401558, 1.089113, 0.0], [-1.406526, 11.01214, 0.0], [0.026458, 4.961514, 1.507829], [2.968574, 7.139739, 1.507829]]}, "structure_after_relaxing_A": {"symbols": ["O", "O", "O", "O", "O", "O", "O", "O", "O", "O", "O", "O", "Ga", "Ga", "Ga", "Ga", "Ga", "Ga", "Ga", "Ga"], "cell": [[5.861, 0.0, 0.0], [-2.865968, 12.101253, 0.0], [0.0, 0.0, 3.015224]], "positions": [[0.172199, 1.965587, 0.0], [2.815532, 2.104829, -0.0], [0.084537, 6.007767, -0.0], [2.910495, 6.093486, 0.0], [0.1795, 9.996424, 0.0], [2.822833, 10.135666, -0.0], [4.343479, 0.042859, 1.507612], [1.612484, 3.945798, 1.507612], [4.255817, 4.085039, 1.507612], [-1.260785, 8.016214, 1.507612], [1.382548, 8.155455, 1.507612], [-1.348447, 12.058394, 1.507612], [3.028705, 4.136178, -0.0], [-0.033673, 7.965075, 0.0], [1.399311, 1.914449, 1.507612], [1.595721, 10.186804, 1.507612], [4.404574, 1.095142, -0.0], [-1.409542, 11.006111, 0.0], [0.023442, 4.955484, 1.507612], [2.97159, 7.145769, 1.507612]]}}], "superlattice": {"thicknesses_A": {"β-Ga₂O₃": 10.6, "β-In₀.₂₅Ga₁.₇₅O₃": 10.8}, "atoms_held": [2, 5, 9, 12, 16, 19, 22, 25, 29, 32, 36, 39, 44, 47, 50, 53, 58, 61, 64, 67, 71, 74, 78, 81, 85, 88, 93, 96, 100, 103, 107, 110, 113, 116, 121, 124, 127, 130, 135, 138], "structure_before_relaxing_A": {"symbols": ["O", "O", "O", "O", "O", "O", "O", "O", "O", "O", "O", "O", "O", "O", "O", "O", "O", "O", "O", "O", "O", "O", "O", "O", "O", "O", "O", "O", "O", "O", "O", "O", "O", "O", "O", "O", "O", "O", "O", "O", "O", "O", "Ga", "Ga", "Ga", "Ga", "Ga", "Ga", "Ga", "Ga", "Ga", "Ga", "Ga", "Ga", "Ga", "Ga", "Ga", "Ga", "Ga", "Ga", "Ga", "Ga", "Ga", "Ga", "Ga", "Ga", "Ga", "Ga", "Ga", "Ga", "O", "O", "O", "O", "O", "O", "O", "O", "O", "O", "O", "O", "O", "O", "O", "O", "O", "O", "O", "O", "O", "O", "O", "O", "O", "O", "O", "O", "O", "O", "O", "O", "O", "O", "O", "O", "O", "O", "O", "O", "O", "O", "In", "In", "In", "Ga", "Ga", "Ga", "Ga", "Ga", "Ga", "Ga", "Ga", "Ga", "Ga", "Ga", "Ga", "Ga", "Ga", "Ga", "Ga", "Ga", "Ga", "Ga", "Ga", "Ga", "Ga", "Ga", "Ga", "Ga"], "cell": [[5.861, 0.0, 0.0], [-2.865968, 12.101253, 0.0], [0.0, 0.0, 21.357718]], "positions": [[0.172199, 1.965587, 0.0], [0.172199, 1.965587, 3.015224], [0.172199, 1.965587, 6.030448], [0.172199, 1.965587, 9.045672], [2.815532, 2.104829, 3.015224], [2.815532, 2.104829, 6.030448], [2.815532, 2.104829, 9.045672], [0.084537, 6.007767, 0.0], [0.084537, 6.007767, 3.015224], [0.084537, 6.007767, 6.030448], [0.084537, 6.007767, 9.045672], [2.910495, 6.093486, 3.015224], [2.910495, 6.093486, 6.030448], [2.910495, 6.093486, 9.045672], [0.1795, 9.996424, 0.0], [0.1795, 9.996424, 3.015224], [0.1795, 9.996424, 6.030448], [0.1795, 9.996424, 9.045672], [2.822833, 10.135666, 3.015224], [2.822833, 10.135666, 6.030448], [2.822833, 10.135666, 9.045672], [4.343479, 0.042859, 1.507612], [4.343479, 0.042859, 4.522836], [4.343479, 0.042859, 7.53806], [1.612484, 3.945798, 1.507612], [1.612484, 3.945798, 4.522836], [1.612484, 3.945798, 7.53806], [1.612484, 3.945798, 10.553284], [4.255817, 4.085039, 1.507612], [4.255817, 4.085039, 4.522836], [4.255817, 4.085039, 7.53806], [-1.260785, 8.016214, 1.507612], [-1.260785, 8.016214, 4.522836], [-1.260785, 8.016214, 7.53806], [-1.260785, 8.016214, 10.553284], [1.382548, 8.155455, 1.507612], [1.382548, 8.155455, 4.522836], [1.382548, 8.155455, 7.53806], [-1.348447, 12.058394, 1.507612], [-1.348447, 12.058394, 4.522836], [-1.348447, 12.058394, 7.53806], [-1.348447, 12.058394, 10.553284], [3.028705, 4.136178, 0.0], [3.028705, 4.136178, 3.015224], [3.028705, 4.136178, 6.030448], [3.028705, 4.136178, 9.045672], [-0.033673, 7.965075, 3.015224], [-0.033673, 7.965075, 6.030448], [-0.033673, 7.965075, 9.045672], [1.399311, 1.914449, 1.507612], [1.399311, 1.914449, 4.522836], [1.399311, 1.914449, 7.53806], [1.595721, 10.186804, 1.507612], [1.595721, 10.186804, 4.522836], [1.595721, 10.186804, 7.53806], [1.595721, 10.186804, 10.553284], [4.404574, 1.095142, 0.0], [4.404574, 1.095142, 3.015224], [4.404574, 1.095142, 6.030448], [4.404574, 1.095142, 9.045672], [-1.409542, 11.006111, 3.015224], [-1.409542, 11.006111, 6.030448], [-1.409542, 11.006111, 9.045672], [0.023442, 4.955484, 1.507612], [0.023442, 4.955484, 4.522836], [0.023442, 4.955484, 7.53806], [2.97159, 7.145769, 1.507612], [2.97159, 7.145769, 4.522836], [2.97159, 7.145769, 7.53806], [2.97159, 7.145769, 10.553284], [0.136097, 1.854593, 12.096775], [0.136097, 1.854593, 15.183756], [0.136097, 1.854593, 18.270737], [2.745886, 1.959608, 12.096775], [2.745886, 1.959608, 15.183756], [2.745886, 1.959608, 18.270737], [2.745886, 1.959608, 0.0], [0.1395, 6.067991, 12.096775], [0.1395, 6.067991, 15.183756], [0.1395, 6.067991, 18.270737], [2.956919, 6.281229, 12.096775], [2.956919, 6.281229, 15.183756], [2.956919, 6.281229, 18.270737], [2.956919, 6.281229, 0.0], [0.186594, 10.015025, 12.096775], [0.186594, 10.015025, 15.183756], [0.186594, 10.015025, 18.270737], [2.810455, 10.108569, 12.096775], [2.810455, 10.108569, 15.183756], [2.810455, 10.108569, 18.270737], [2.810455, 10.108569, 0.0], [4.326819, 0.004316, 10.553284], [4.326819, 0.004316, 13.640265], [4.326819, 0.004316, 16.727246], [4.326819, 0.004316, 19.814227], [1.513977, 3.885846, 13.640265], [1.513977, 3.885846, 16.727246], [1.513977, 3.885846, 19.814227], [4.414574, 4.054143, 10.553284], [4.414574, 4.054143, 13.640265], [4.414574, 4.054143, 16.727246], [4.414574, 4.054143, 19.814227], [-1.205242, 8.082825, 13.640265], [-1.205242, 8.082825, 16.727246], [-1.205242, 8.082825, 19.814227], [1.381438, 8.207431, 10.553284], [1.381438, 8.207431, 13.640265], [1.381438, 8.207431, 16.727246], [1.381438, 8.207431, 19.814227], [-1.386282, 11.984936, 13.640265], [-1.386282, 11.984936, 16.727246], [-1.386282, 11.984936, 19.814227], [3.024133, 4.14363, 12.096775], [3.024133, 4.14363, 15.183756], [3.024133, 4.14363, 18.270737], [-0.011925, 8.022356, 12.096775], [-0.011925, 8.022356, 15.183756], [-0.011925, 8.022356, 18.270737], [-0.011925, 8.022356, 0.0], [1.319384, 1.822645, 10.553284], [1.319384, 1.822645, 13.640265], [1.319384, 1.822645, 16.727246], [1.319384, 1.822645, 19.814227], [1.597009, 10.188692, 13.640265], [1.597009, 10.188692, 16.727246], [1.597009, 10.188692, 19.814227], [4.357974, 1.011979, 12.096775], [4.357974, 1.011979, 15.183756], [4.357974, 1.011979, 18.270737], [-1.42324, 10.978329, 12.096775], [-1.42324, 10.978329, 15.183756], [-1.42324, 10.978329, 18.270737], [-1.42324, 10.978329, 0.0], [0.061855, 5.051211, 10.553284], [0.061855, 5.051211, 13.640265], [0.061855, 5.051211, 16.727246], [0.061855, 5.051211, 19.814227], [3.004398, 7.287177, 13.640265], [3.004398, 7.287177, 16.727246], [3.004398, 7.287177, 19.814227]]}, "structure_after_relaxing_A": {"symbols": ["O", "O", "O", "O", "O", "O", "O", "O", "O", "O", "O", "O", "O", "O", "O", "O", "O", "O", "O", "O", "O", "O", "O", "O", "O", "O", "O", "O", "O", "O", "O", "O", "O", "O", "O", "O", "O", "O", "O", "O", "O", "O", "Ga", "Ga", "Ga", "Ga", "Ga", "Ga", "Ga", "Ga", "Ga", "Ga", "Ga", "Ga", "Ga", "Ga", "Ga", "Ga", "Ga", "Ga", "Ga", "Ga", "Ga", "Ga", "Ga", "Ga", "Ga", "Ga", "Ga", "Ga", "O", "O", "O", "O", "O", "O", "O", "O", "O", "O", "O", "O", "O", "O", "O", "O", "O", "O", "O", "O", "O", "O", "O", "O", "O", "O", "O", "O", "O", "O", "O", "O", "O", "O", "O", "O", "O", "O", "O", "O", "O", "O", "In", "In", "In", "Ga", "Ga", "Ga", "Ga", "Ga", "Ga", "Ga", "Ga", "Ga", "Ga", "Ga", "Ga", "Ga", "Ga", "Ga", "Ga", "Ga", "Ga", "Ga", "Ga", "Ga", "Ga", "Ga", "Ga", "Ga"], "cell": [[5.861, 0.0, 0.0], [-2.865968, 12.101253, 0.0], [0.0, 0.0, 21.357718]], "positions": [[0.17084, 1.909879, -0.022588], [0.176477, 1.954019, 3.004174], [0.172199, 1.965587, 6.030448], [0.170001, 1.915697, 9.050158], [2.815917, 2.10265, 3.005593], [2.815532, 2.104829, 6.030448], [2.807055, 2.087519, 9.049604], [0.105023, 6.044465, -0.002296], [0.086054, 6.010638, 3.013831], [0.084537, 6.007767, 6.030448], [0.107252, 6.047276, 9.031464], [2.907945, 6.099087, 3.005143], [2.910495, 6.093486, 6.030448], [2.919964, 6.113252, 9.075177], [0.178956, 9.999083, -0.017595], [0.178114, 9.994471, 3.010981], [0.1795, 9.996424, 6.030448], [0.18038, 10.001694, 9.045737], [2.819718, 10.141237, 3.008374], [2.822833, 10.135666, 6.030448], [2.817654, 10.124589, 9.058927], [4.338228, 0.036643, 1.492707], [4.343479, 0.042859, 4.522836], [4.340618, 0.038714, 7.537907], [1.607686, 3.945886, 1.499443], [1.612484, 3.945798, 4.522836], [1.610897, 3.946435, 7.534363], [1.566042, 3.915709, 10.472811], [4.254678, 4.100365, 1.520748], [4.255817, 4.085039, 4.522836], [4.260007, 4.092788, 7.517288], [-1.262517, 8.018719, 1.49514], [-1.260785, 8.016214, 4.522836], [-1.263749, 8.022134, 7.537936], [-1.234866, 8.048536, 10.56967], [1.385047, 8.161904, 1.496233], [1.382548, 8.155455, 4.522836], [1.385409, 8.160669, 7.536709], [-1.348356, 12.042954, 1.488771], [-1.348447, 12.058394, 4.522836], [-1.350163, 12.046148, 7.545172], [-1.367163, 12.019433, 10.581533], [3.024126, 4.131871, 0.027306], [3.027511, 4.136622, 3.020839], [3.028705, 4.136178, 6.030448], [3.024408, 4.131063, 9.002852], [-0.036339, 7.96886, 3.009585], [-0.033673, 7.965075, 6.030448], [-0.029734, 7.991474, 9.043893], [1.396283, 1.898489, 1.488078], [1.399311, 1.914449, 4.522836], [1.395742, 1.897938, 7.545205], [1.598028, 10.185839, 1.492433], [1.595721, 10.186804, 4.522836], [1.597327, 10.187842, 7.54047], [1.595562, 10.185997, 10.578922], [4.388415, 1.0745, -0.029674], [4.404524, 1.087437, 3.004869], [4.404574, 1.095142, 6.030448], [4.389603, 1.077552, 9.057378], [-1.409485, 11.006878, 3.008804], [-1.409542, 11.006111, 6.030448], [-1.416154, 10.994542, 9.056569], [0.02277, 4.971037, 1.496798], [0.023442, 4.955484, 4.522836], [0.024697, 4.966729, 7.54182], [2.970417, 7.143521, 1.486702], [2.97159, 7.145769, 4.522836], [2.971235, 7.145186, 7.545262], [2.985531, 7.215235, 10.562238], [0.140375, 1.899238, 12.101055], [0.136097, 1.854593, 15.183756], [0.138685, 1.890832, 18.275315], [2.756594, 1.972078, 12.104587], [2.745886, 1.959608, 15.183756], [2.75531, 1.969437, 18.266825], [2.807707, 2.088943, -0.022327], [0.110694, 6.026238, 12.081905], [0.1395, 6.067991, 15.183756], [0.108957, 6.028197, 18.295942], [2.940057, 6.261653, 12.128143], [2.956919, 6.281229, 15.183756], [2.94002, 6.259649, 18.247342], [2.916776, 6.113483, -0.047258], [0.18404, 10.006685, 12.095679], [0.186594, 10.015025, 15.183756], [0.182775, 10.004772, 18.281794], [2.813627, 10.118134, 12.109823], [2.810455, 10.108569, 15.183756], [2.809482, 10.121366, 18.268119], [2.816326, 10.126418, -0.030401], [4.334999, 0.021541, 10.568618], [4.329518, 0.00586, 13.641341], [4.326819, 0.004316, 16.727246], [4.331672, 0.020323, 19.813063], [1.523858, 3.886937, 13.629344], [1.513977, 3.885846, 16.727246], [1.565244, 3.914014, 19.901839], [4.33405, 4.06712, 10.415944], [4.409529, 4.046221, 13.624737], [4.414574, 4.054143, 16.727246], [4.327513, 4.072985, 19.95984], [-1.203939, 8.077557, 13.640323], [-1.205242, 8.082825, 16.727246], [-1.235556, 8.044837, 19.810888], [1.380273, 8.181071, 10.56863], [1.376916, 8.20324, 13.63961], [1.381438, 8.207431, 16.727246], [1.380829, 8.180132, 19.811456], [-1.384242, 11.995609, 13.646629], [-1.386282, 11.984936, 16.727246], [-1.367069, 12.018028, 19.800809], [3.037635, 4.145194, 12.05676], [3.024133, 4.14363, 15.183756], [3.037872, 4.139855, 18.308191], [-0.019438, 7.996252, 12.094958], [-0.011925, 8.022356, 15.183756], [-0.021021, 7.998755, 18.280966], [-0.031536, 7.989081, -0.015953], [1.35998, 1.866074, 10.574357], [1.325753, 1.837808, 13.647222], [1.319384, 1.822645, 16.727246], [1.357724, 1.866187, 19.807929], [1.59494, 10.185645, 13.642354], [1.597009, 10.188692, 16.727246], [1.595332, 10.183407, 19.804456], [4.374738, 1.02471, 12.108394], [4.357974, 1.011979, 15.183756], [4.371825, 1.016534, 18.267747], [-1.417901, 10.986523, 12.107762], [-1.42324, 10.978329, 15.183756], [-1.419457, 10.983571, 18.273168], [-1.416351, 10.996181, -0.026862], [0.042946, 5.000328, 10.536529], [0.062924, 5.03871, 13.643487], [0.061855, 5.051211, 16.727246], [0.041558, 5.000427, 19.845504], [3.002751, 7.288288, 13.648574], [3.004398, 7.287177, 16.727246], [2.984837, 7.209207, 19.81843]]}}, "run_times": ["r²SCAN relaxation of a strained layer in the DFT code, 2 runs (20 atoms): 35 to 73 s each on 16 vCPUs (Intel Xeon).", "r²SCAN bands and permittivity of a strained layer in the DFT code, 2 runs (20 atoms): 77 to 154 s each on 16 vCPUs (AMD EPYC, Intel Xeon).", "r²SCAN, HSE06, dielectric-dependent hybrid and spin–orbit levels of a strained layer in the DFT code, 2 runs (20 atoms): 98 to 131 s each on 16 vCPUs (AMD EPYC, Intel Xeon).", "r²SCAN relaxation of the superlattice (140 atoms): 113 s on 16 vCPUs (AMD EPYC)."]}